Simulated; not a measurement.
{"formula": "Ba3TeO4Br2", "space_group": "Amm2", "property": "effective masses", "method": {"name": "r²SCAN+rVV10 without spin–orbit coupling or phonons, as the bare bands' conductivity masses, averaged over each edge's carriers at 300 K", "program": "The DFT code and BoltzTraP2 26.3.1", "known_error": "We have no test on bands as narrow as its holes', whose masses depend strongly on the functional, and whose real carriers often hop as small polarons, while in our tests the electrons' masses of 12 semiconductors were 8% off HSE06's."}, "notes": ["A carrier's mass is the harmonic mean over directions.", "The distance to the next band is the least at one k-point, among the states within 0.1 eV of the edge.", "Coordinates of k are in the reciprocal axes of the conventional cell.", "The remaining notes are on the crystal's structure and ground state.", "The gap in r²SCAN+rVV10 is typically 20 to 30% too narrow, by our tests."], "values": {"electron_mass_mₑ": 1.4, "electron_masses_by_direction_mₑ": {"along a": 0.82, "along c": 1.9, "along b": 2.8}, "electron_density_of_states_mass_mₑ": 1.8, "effective_density_of_conduction_states_at_300_K_per_cm3": 6.3e+19, "conduction_bottom_at": "zone-boundary point k = (0, 0, 1)", "distance_to_the_next_conduction_band_eV": 0.8, "hole_mass_mₑ": 3.4, "hole_masses_by_direction_mₑ": {"along b": 2.5, "along a": 2.7, "along c": 8.7}, "hole_density_of_states_mass_mₑ": 4.7, "effective_density_of_valence_states_at_300_K_per_cm3": 2.5e+20, "valence_top_at": "near k = (0.5, 0.41, 0)", "distance_to_the_next_valence_band_eV": 0.27}, "structure": {"cell": {"a": 5.886, "b": 5.886, "c": 13.584}, "sites": [["Ba", "2a", 0, 0, 0], ["Ba", "2a", 0, 0, 0.2971], ["Ba", "2b", 0.5, 0, 0.5069], ["Te", "2b", 0.5, 0, 0.8383], ["Br", "2a", 0, 0, 0.6344], ["Br", "2b", 0.5, 0, 0.1437], ["O", "8f", 0.2774, 0.2233, 0.8913]], "relaxed_in": "r²SCAN+rVV10", "starting_structure": "a calculated one, made by putting other elements into a structure from the Materials Project or the Crystallography Open Database and relaxing it with the learned potential PET-OMat"}, "ground_state": {"method": "r²SCAN+rVV10", "program": "dft", "energy_above_hull_meV_per_atom": 19, "magnetic_order": "none"}, "run_times": {"this_property": ["r²SCAN+rVV10 single point with band energies, 2 runs (10 atoms, 36 k-points): 8 s (bands at 1 k-point) and 16 s (bands at 42 k-points) on 4 vCPUs (AMD EPYC).", "r²SCAN+rVV10 single point with band energies, 4 runs (10 atoms, 36 k-points): from 11 s (bands at 224 k-points) to 17 s (bands at 262 k-points) on 16 vCPUs (AMD EPYC), summing to 52 s.", "BoltzTraP2, band interpolation and Boltzmann transport (10 atoms, 3 bands, 488 irreducible k-points): 4 s on 4 vCPUs (Intel Xeon).", "Together these used 16 vCPU-minutes."]}}